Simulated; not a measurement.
{"material": "A free film of monoclinic (P2₁/c) HfO2 with (-111) faces, 2 layers of cations thick, at its crystal's own lattice, with 4 × (O replaced by 2 F) on each face of the cell", "series": ["A free film of monoclinic (P2₁/c) HfO2 with (-111) faces, 2 layers of cations thick, at its crystal's own lattice, with both faces ended alike. What changes is the ending.", "A free film of monoclinic (P2₁/c) HfO2 with (-111) faces, at its crystal's own lattice, with 4 × (O replaced by 2 F) on each face of the cell. What changes is the thickness.", "A free film of a compound in the phase monoclinic (P2₁/c) with (-111) faces, 2 layers of cations thick, at its crystal's own lattice, with 4 × (O replaced by 2 F) on each face of the cell. What changes is the compound.", "A free film of HfO2 with faces that come from the fluorite cube's {111}, 2 layers of cations thick, at its crystal's own lattice, with 4 × (O replaced by 2 F) on each face of the cell. What changes is the phase and its face."], "method": "Plane-wave PAW DFT in VASP 6.6.1, with static nuclei and a 600 eV cutoff, on a neutral periodic film of Hf8F16O8 with 14 Å of vacuum and a dipole correction. It was cut from the crystal's r²SCAN+rVV10 structure (indexed on a cell of 5.087, 5.183 and 5.249 Å at 90.0°, 99.3° and 90.0°), with a face of 6.693 × 7.262 Å at 63.7°. Energies are on a 1×2 k-mesh that is shifted off Γ. Levels are on a 2×2 one with Γ, which can miss a band's edge, and so are HSE06's energies, as differences from r²SCAN+rVV10's. One-shot HSE06 is HSE06's energy and levels on r²SCAN+rVV10's orbitals, without self-consistency. There is no vibrational energy, substrate or electrode. The learned potential PET-MAD, with an electrostatic term of ours, relaxed 699 arrangements of a face on 1 cut of the crystal, with the inside held, and then 57 whole films. It also relaxed 11 starts made from the forms that like films take at another thickness or strain, in a smaller cell or in a like compound. This film comes from such a start. With steps from PET-MAD, r²SCAN+rVV10 relaxed 7 structures, and this is the lowest that keeps the phase. The others ended +0.35, +0.53, +0.67, +0.87, +1.25 and +1.44 eV from it. One that only DFT keeps may have little or no barrier against leaving its phase. No larger cell was searched, and no other phase unless this film or a like one fell into it. Every atom was free, with no symmetry. The other functionals' values are single points on that structure and on its crystal's. By our own marks, a film keeps its phase if at most a twentieth of its middle layers' bonds break, as few are new, and as vectors they lie within 0.42 Å of the crystal's on average. A bond that moves by over 1.2 Å counts as broken.", "known_errors": ["We have no measured energy for this sort of ending.", "The crystals' ionisation energies in HSE06, one-shot or self-consistent, against 9 from photoemission on oxides and GaN: 7% off on average (our mark is 10%), and 3 are too large in size; the changes between them are 71% off (mark 50%), and 24 of 27 go the right way. This missed our marks.", "A search with twice the effort, from another seed, found a lower form, by over 0.02 J/m², in 3 of 34 films with an ending or moved ions that keep their phase. The largest gain was 0.09 J/m², or 8% of their mean surface energy.", "The records give the forms so found, but a film with no such start may have missed as much.", "In PBEsol, Quantum ESPRESSO's energies for each area differ from VASP's by 1.1% on average, in 82 of our bare films.", "On average over the 348 of our bare HfO2 films that had both, one-shot HSE06 differs from self-consistent HSE06 by 0.3% in the energy for each area, +0.05 eV (+0.6%) in the ionisation energy and +0.13 eV (+2.5%) in the gap.", "Another code, our DFT code, with its own PAW files, puts the polar, antipolar and tetragonal crystals' r²SCAN+rVV10 energies over the monoclinic's within 2.1 meV per cation of VASP's, and within 3.5%."], "thickness_at_the_crystal's_density_nm": 0.63, "r²SCAN+rVV10_phase": "Of the 28 bonds that its middle has as cut, it has broken 0, and it has made 0 new. As vectors they lie 0.15 Å from the crystal's. The coordination there is 6.4. So it keeps its phase.", "energies": {"about": "The film's energy over that of its crystal and the gases, for the area of its two faces, so it's their mean. The cell takes up 16 HF and gives off 8 H2O, as free molecules at 0 K.", "surface_energy_J_per_m2": {"r²SCAN+rVV10": -1.101, "r²SCAN": -1.25, "PBEsol": -1.018, "LDA": -1.143, "one-shot HSE06": -1.079, "HSE06": -1.083}, "the_compound's_usual_phase": "monoclinic (P2₁/c)", "the_film's_energy_over_that_phase's_crystal_and_the_gases_meV_per_cation": {"r²SCAN+rVV10": -748.3, "r²SCAN": -849.6, "PBEsol": -692.2, "LDA": -777.2, "one-shot HSE06": -733.3, "HSE06": -736.3}, "coverage": "9.18 × (O replaced by 2 F) per nm²", "energy_of_the_change_from_the_bare_film_eV": {"for": "each (O replaced by 2 F)", "r²SCAN+rVV10": -1.739, "r²SCAN": -1.685, "PBEsol": -1.472, "LDA": -1.705, "one-shot HSE06": -1.48, "HSE06": -1.48, "methods_agree_on_the_sign": "yes"}}, "r²SCAN+rVV10_stress": {"about": "The film's stress beyond its crystal's, as the mean of its two faces. It's positive where a face would shrink, and x is along the cell's first axis.", "surface_stress_N_per_m": {"xx": 0.47, "yy": -0.22, "xy": 0.2}}, "levels_eV": {"the_top's_vacuum_over_the_bottom's": {"r²SCAN+rVV10": 0.12, "r²SCAN": 0.12, "PBEsol": 0.09, "LDA": 0.08, "HSE06": 0.14}, "about_the_edges": "Against the vacuum beside each face. The film's own edges are its last filled and first empty levels, wherever in the film they lie. The crystal's edges are those of the bulk, placed by the mean potential at the middle layers' cations, so they leave out surface states and confinement.", "the_film's_own_edges": {"r²SCAN+rVV10": {"top": {"ionisation_energy": 10.44, "electron_affinity": 4.8}, "bottom": {"ionisation_energy": 10.32, "electron_affinity": 4.68}, "gap": 5.64}, "one-shot HSE06": {"top": {"ionisation_energy": 11.22, "electron_affinity": 4.28}, "bottom": {"ionisation_energy": 11.09, "electron_affinity": 4.15}, "gap": 6.94}, "HSE06": {"top": {"ionisation_energy": 11.37, "electron_affinity": 4.53}, "bottom": {"ionisation_energy": 11.23, "electron_affinity": 4.39}, "gap": 6.84}}, "the_crystal's_edges": {"r²SCAN+rVV10": {"top": {"ionisation_energy": 10.12, "electron_affinity": 5.57}, "bottom": {"ionisation_energy": 10.0, "electron_affinity": 5.44}, "gap": 4.56}, "one-shot HSE06": {"top": {"ionisation_energy": 10.86, "electron_affinity": 5.11}, "bottom": {"ionisation_energy": 10.74, "electron_affinity": 4.98}, "gap": 5.75}, "HSE06": {"top": {"ionisation_energy": 11.03, "electron_affinity": 5.38}, "bottom": {"ionisation_energy": 10.89, "electron_affinity": 5.24}, "gap": 5.65}}, "change_in_the_crystal's_ionisation_energy_from_the_bare_film_as_the_faces'_mean": {"r²SCAN+rVV10": 2.97, "one-shot HSE06": 2.97, "HSE06": 3.17, "methods_agree_on_the_sign": "yes"}}, "r²SCAN+rVV10_structure": {"about": "Coordinations are Hoppe's effective ones, with their weighted bond lengths. An anion's charge is Bader's, with its hydrogens'. A face's anions are those down to 1.2 Å under its outer layer of cations.", "space_group_within_0.05_A": "P1", "its_cut_leaves_two_like_faces": false, "the_crystal": {"coordination": 6.8, "bond_A": 2.125, "bader_charge_e": 2.65, "anions": ["4 O on 3 cations at 2.08 Å, -1.30 e", "4 O on 4 cations at 2.19 Å, -1.35 e"]}, "layers_of_cations_from_the_top": {"coordination": [6.3, 6.6], "bond_A": [2.071, 2.094], "bader_charge_e": [2.74, 2.74]}, "each_face's_anions_and_any_foreign_ones_inside": {"top": ["3 F on 1 cation at 1.88 Å, -0.65 e", "4 F on 2 cations at 2.10 Å, -0.73 e", "1 F on 3 cations at 2.25 Å, -0.76 e", "2 O on 3 cations at 2.08 Å, -1.30 e", "1 O on 4 cations at 2.18 Å, -1.34 e"], "bottom": ["2 F on 1 cation at 1.88 Å, -0.65 e", "5 F on 2 cations at 2.12 Å, -0.73 e", "1 F on 3 cations at 2.20 Å, -0.76 e", "2 O on 3 cations at 2.08 Å, -1.28 e", "1 O on 4 cations at 2.18 Å, -1.34 e"]}, "cell_A": [[6.693, 0.0, 0.0], [3.221, 6.509, 0.0], [0.0, 0.0, 23.5]], "fractional_positions": {"F": "0.9379 0.7681 0.7011; 0.3614 0.9265 0.6882; 0.7103 0.3470 0.6674; 0.0739 0.4295 0.6364; 0.3110 0.6336 0.6217; 0.6380 0.9823 0.6169; 0.2680 0.1567 0.5660; 0.6132 0.3064 0.5556; 0.5834 0.5357 0.4452; 0.9252 0.6585 0.4300; 0.3851 0.9379 0.4057; 0.0609 0.2685 0.4012; 0.7218 0.2009 0.3833; 0.2275 0.7022 0.3777; 0.8976 0.9241 0.3065; 0.2088 0.0803 0.2989", "Hf": "0.9604 0.7496 0.6212; 0.3903 0.8729 0.6095; 0.8823 0.3060 0.6012; 0.7325 0.6794 0.4986; 0.2517 0.1266 0.4742; 0.7025 0.2133 0.4699; 0.2160 0.6696 0.4658; 0.0604 0.0101 0.3563", "O": "0.0351 0.9961 0.6049; 0.7098 0.6400 0.5872; 0.0189 0.6813 0.5320; 0.3767 0.8073 0.5155; 0.9206 0.3338 0.5078; 0.6141 0.9892 0.4891; 0.3485 0.3551 0.4640; 0.0204 0.9859 0.4529"}}, "notes_on_the_results": {"doubts": ["It lies on another cut of the crystal than the one that breaks the fewest bonds, on which it ended higher or left its phase. Its cut leaves part of a rumpled layer on each face, so each of its layers here joins parts of two. Like films may lie on either cut, and a difference between them can be mainly due to that.", "The bare film that its change counts from lies on another cut of the crystal, so that change includes rearranging the film from one cut to the other."]}, "run_times": ["a search of the faces with the learned potential PET-MAD, 5 runs (24 to 32 atoms): 118 to 199 s each on 16 vCPUs (AMD EPYC, Intel Xeon).", "relaxations with the learned potential PET-MAD, 4 runs (24 to 32 atoms): 24 to 43 s each on 8 vCPUs (AMD EPYC, Intel Xeon).", "a film's PBEsol single point in Quantum ESPRESSO (24 atoms): 200 s on 8 vCPUs (AMD EPYC).", "a crystal's PBEsol single point in Quantum ESPRESSO (12 atoms): 51 s on 8 vCPUs (Intel Xeon)."]}